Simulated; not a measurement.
{"formula": "Pb5S2I6", "space_group": "C2/m", "property": "relaxed structure and ground state", "method": {"name": "vdW-DF2", "program": "VASP 6.6.1", "in_general": "The crystal is relaxed with density functional theory in VASP, a plane-wave PAW code, using vdW-DF2, a nonlocal van der Waals functional, with spin. DFT starts from a learned potential's guess (PET-MAD or PET-OMat) where that lies near the starting structure, and from the starting structure too where the guess goes far. A few collinear magnetic orders are tried wherever a moment survives, and the relaxation keeps the starting symmetry unless such an order lowers it. All this is at 0 K, for perfectly ordered crystals, without zero-point energy, spin–orbit coupling or a Hubbard U. VASP gives the energies, forces and stresses, and our own optimiser moves the atoms and the cell, with the stress corrected for the finite cutoff.", "caveats": ["Spin–orbit coupling, which is left out, may narrow this gap. In our tests on 186 insulators with lead, pooled over methods from PBE and r²SCAN to hybrids and G₀W₀, it took 0.3 eV off the gap in the median, and up to 1.4."]}, "values": {"volume_Å3_per_atom": 41.14, "density_g_per_cm3": 5.78, "formation_energy_eV_per_atom": -0.701, "band_gap_eV": 1.75, "least_direct_gap_eV": 1.75, "magnetic_order": "none"}, "structure": {"cell": {"a": 15.177, "b": 4.63, "c": 15.389, "beta": 98.46}, "sites": [["Pb", "2a", 0, 0, 0], ["Pb", "4i", 0.1302, 0, 0.4607], ["Pb", "4i", 0.2151, 0, 0.7572], ["S", "4i", 0.2791, 0, 0.595], ["I", "4i", 0.1239, 0, 0.2007], ["I", "4i", 0.3667, 0, 0.0656], ["I", "4i", 0.4291, 0, 0.3565]], "relaxed_in": "vdW-DF2", "starting_structure": "a measured one from the Crystallography Open Database", "before_relaxation": {"space_group": "C2/m", "cell": {"a": 14.338, "b": 4.437, "c": 14.552, "beta": 98.04}, "sites": [["Pb", "2a", 0, 0, 0], ["Pb", "4i", 0.1266, 0, 0.4633], ["Pb", "4i", 0.2164, 0, 0.7606], ["S", "4i", 0.2803, 0, 0.5943], ["I", "4i", 0.1185, 0, 0.2043], ["I", "4i", 0.3637, 0, 0.064], ["I", "4i", 0.4266, 0, 0.3565]]}}, "measured": ["Measured at an unlisted temperature: a = 14.338 Å, b = 4.437 Å, c = 14.552 Å and β = 98.04° (Zeitschrift für Naturforschung B 25, 223, 1970; COD 7222854). The relaxed volume is 16.7% larger. In the measured cell, the relaxed fractional coordinates put every atom within 0.10 Å of its measured place."], "notes_on_the_results": {"notes": ["Relaxed Pb₅S₂I₆: space group C2/m, 13 atoms in the primitive cell, 41.14 Å³ per atom, 5.78 g/cm³", "Neighbours: Pb1 has 6 I (4 at 3.33 and 2 at 3.37 Å) [PbI₆ octahedron]. Pb2 has 3 S (1 at 2.83 and 2 at 2.89 Å) and 5 I (2 at 3.85, 2 at 3.97 and 1 at 3.99 Å). Pb3 has 1 S at 2.81 Å and 6 I (2 at 3.36, 2 at 3.48 and 2 at 3.92 Å). S has 4 Pb (1 at 2.81, 1 at 2.83 and 2 at 2.89 Å). I1 has 4 Pb (2 at 3.36, 1 at 3.37 and 1 at 3.99 Å). I2 has 4 Pb (2 at 3.33 and 2 at 3.92 Å, the nearest two 88° apart). I3 has 6 Pb (2 at 3.48, 2 at 3.85 and 2 at 3.97 Å).", "DFT ends in this structure both from the starting structure and from a learned potential's guess.", "Formation energy: −0.701 eV per atom, from fcc Pb (space group Fm-3m), orthorhombic S₈ (space group Fddd) and solid I₂ (space group Cmce).", "Magnetism: no moments survive from a start with parallel spins.", "Band gap (vdW-DF2): 1.75 eV, direct, at the zone-boundary point k = (1, 0, 0). Spin–orbit coupling, which is left out, may narrow this gap. In our tests on 186 insulators with lead, pooled over methods from PBE and r²SCAN to hybrids and G₀W₀, it took 0.3 eV off the gap in the median, and up to 1.4. Here k is in the reciprocal axes of the conventional cell."]}, "run_times": {"this_calculation": ["VASP, vdW-DF2 single point, 2 runs (13 atoms, 15 k-points, spin-polarised, light settings): 77 s to 1.8 min each on 16 vCPUs.", "The learned potential PET-OMat, finite-difference Hessian to precondition DFT's relaxation, 3 runs (13 atoms): 8 to 9 s each on 4 vCPUs (AMD EPYC), summing to 26 s.", "VASP, vdW-DF2 relaxation, 3 runs (13 atoms): from 5.7 min (15 k-points, 6 steps) to 11 min (48 k-points, 3 steps) on 16 vCPUs, summing to 24 min.", "VASP, vdW-DF2 single point with band energies (13 atoms, 25 k-points, bands at 84 k-points): 4.3 min on 16 vCPUs (AMD EPYC).", "Together these used 8.3 vCPU-hours."]}}